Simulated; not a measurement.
{"formula": "YMgPdGa", "space_group": "F-43m", "property": "relaxed structure and formation energy", "method": {"name": "r²SCAN", "program": "dft", "known_error": "On alloys and other crystals with few anions or none in our tests, it missed measured formation enthalpies by 0.05 eV per atom and volumes by 1.5% on average. Its competing phases and elements may have used any of our builds. Put on one zero, their energies agreed within 0.13 meV per atom in nine of ten, but about one magnetic run in fifty ended in another state."}, "notes": ["A learned potential took the relaxation's first steps, and DFT finished it. No distortion of lower symmetry was looked for, except any that an order of spins or orbitals brings, so the crystal may be unstable against one.", "The hull is built from a list of measured and predicted phases of these elements, in the same method. Most of those were relaxed by a learned potential and then loosely by DFT, which in a few left the potential's cell as it was.", "In our tests the cohesive energies of 22 transition metals missed by 0.4 eV per atom on average, and a compound carries its elements' errors in proportion.", "The states at the Fermi level are averaged over about 0.1 eV.", "The formation energy is relative to hcp Y (ferromagnetic in r²SCAN, unlike the real metal; the moments lower that metal by about 40 meV per Y atom), hcp Mg, fcc Pd (ferromagnetic in r²SCAN, unlike the real metal; the moments lower that metal by about 10 meV per Pd atom) and α-Ga.", "Our list of phases has no other structure of this formula, so none was compared."], "values": {"formation_energy_eV_per_atom": -0.654, "energy_above_hull_meV_per_atom": 97, "cohesive_energy_eV_per_atom": 3.85, "band_gap_eV": 0.0, "states_at_fermi_level_per_eV_per_atom": 0.5, "unenhanced_sommerfeld_coefficient_mJ_per_K2_per_mol_of_atoms": 1.18, "density_g_per_cm3": 6.16, "volume_Å3_per_atom": 19.49, "magnetic_order": "none", "dimensions_of_bonding": 3, "is_polar": false, "nearest_neighbours_Å": {"Mg–Pd": 2.94, "Y–Ga": 2.94, "Y–Pd": 2.94}, "neighbours": {"Y": "4 Pd at 2.94 Å, 4 Ga at 2.94 Å and 6 Mg at 3.39 Å", "Mg": "4 Pd at 2.94 Å, 4 Ga at 2.94 Å and 6 Y at 3.39 Å", "Pd": "4 Mg at 2.94 Å, 4 Y at 2.94 Å and 6 Ga at 3.39 Å", "Ga": "4 Y at 2.94 Å, 4 Mg at 2.94 Å and 6 Pd at 3.39 Å"}, "lowest_mixture_of_other_formulas": [{"formula": "YMgGa", "space_group": "P-62m", "share_of_atoms": 0.375, "formation_energy_eV_per_atom": -0.58, "structure_is_from": "the Materials Project"}, {"formula": "YPdGa", "space_group": "Pnma", "share_of_atoms": 0.375, "formation_energy_eV_per_atom": -0.944, "structure_is_from": "the Materials Project"}, {"formula": "MgPd", "space_group": "Pm-3m", "share_of_atoms": 0.25, "formation_energy_eV_per_atom": -0.717, "structure_is_from": "the Materials Project"}], "energy_above_that_mixture_meV_per_atom": 97}, "structure": {"cell": {"a": 6.781}, "sites": [["Y", "4a", 0, 0, 0], ["Mg", "4b", 0.5, 0.5, 0.5], ["Pd", "4c", 0.25, 0.25, 0.25], ["Ga", "4d", 0.75, 0.75, 0.75]], "relaxed_in": "r²SCAN", "before_relaxation": {"source": "a calculated one from the Alexandria database", "space_group": "F-43m", "cell": {"a": 6.819}, "sites": [["Y", "4a", 0, 0, 0], ["Mg", "4b", 0.5, 0.5, 0.5], ["Pd", "4c", 0.25, 0.25, 0.25], ["Ga", "4d", 0.75, 0.75, 0.75]]}}, "notes_on_the_results": {"notes": ["No lower state came from starting with parallel or opposed spins."]}, "run_times": {"relaxation_and_ground_state": ["The learned potential PET-MAD, first guess at the structure, which DFT may not use (4 atoms): 9 s on 4 vCPUs (Intel Xeon).", "r²SCAN single point, 8 runs: from 4 s (4 atoms, 432 k-points, light settings) to 31 s (8 atoms, 256 k-points, spin-polarised, light settings) on 4 vCPUs (Intel Xeon), summing to 87 s.", "r²SCAN relaxation, 2 runs (4 atoms, 4 steps): 11 s (8×8×8 k-mesh) and 22 s (14×14×14 k-mesh) on 4 vCPUs (Intel Xeon).", "r²SCAN single point with band energies (4 atoms, 8×8×8 k-mesh, bands at 108 k-points): 9 s on 4 vCPUs (Intel Xeon).", "Together these used 9.2 vCPU-minutes."]}}